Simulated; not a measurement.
{"material": "amorphous SiO₂/largely crystalline HfO₂ with an oxide layer of 50% Ge and 50% V, at 3.6×10¹⁴ cations/cm²", "family": "thinner and thicker dipole layers between amorphous silica and largely crystalline hafnia", "design": {"dopant": "V", "codopant": "Ge", "share": 50, "cations": 4}, "added_cations_1e14_per_cm2": {"Ge": 1.81, "V": 1.81}, "method": "Learned potentials made this structure. NEP89 quenched the two films, and PET-MAD relaxed them, and then, with every mass set to 25 u, melted the middle of the stack at 5000 K, held it at 3200 K for 4.5 ps, cooled it to 1400 K in 9 ps and then to 100 K, and relaxed it. r²SCAN at 500 eV (PAW, Γ point, dipole correction) then relaxed it for up to 12 steps, towards 0.12 eV/Å. Atoms tagged 0 stayed where the potentials put them, and those tagged 2 moved as one body. The undoped stacks' and crystalline oxides' values were calculated beforehand in the DFT code, with the same PAW files. A threshold shift is the vacuum step of a blank, which is the same stack with a layer of HfO₂, less this stack's. The blank's layer has as many cations as this one. What HSE06 adds to the blank is taken from a blank with eight. No cell was tested for whether bonds still join the silica to the hafnia.", "check_against_measurements": "At this dose the method failed its check. With La, Al and Y, mean shifts from the blank were 0.165 V off, where predicting no shift gives 0.166, though the three came out in the measured order. From the stack with no layer, which wasn't the check's zero, they were 0.05 V off. The measured values were interpolated or scaled from other doses, and the other elements and quantities are unchecked at this one. No measured shift was compared for Ge. No measured shift was compared for V.", "limits": "There is no silicon channel, gate metal or fixed charge, and the layer was put at the interface by hand. The potentials have no explicit long-range electrostatics. PET-MAD's energies favour large dipoles more than r²SCAN's do, so it probably exaggerates differences between layers. The slab's free faces can set its gap. The melt's height is fixed by an assumed volume for each oxide, which the added thickness mostly repeats.", "note": "This is one small glass. Its step scatters from glass to glass by 0.6 to 1.2 V, depending on the layer, so only the mean of many is a prediction. A state's shares are as the DFT code divides it among the atoms, and another division would give other shares.", "zero_of_the_shifts": "The blank only adds HfO₂ to HfO₂, which should shift nothing, yet its vacuum step lies 0.21 ± 0.05 V from that of the stack with no layer, for an unknown cause. So the zero of these shifts is unsure by about that much, and those from the blank were mostly more negative than the measured ones. This layer's mean shift is negative from the blank and positive from the stack with no layer, so the calculation doesn't show which way it moves a threshold.", "threshold_shift_of_all_cells_V": {"mean": -0.14, "standard_error": 0.072, "cells": 121, "mean_from_the_stack_with_no_layer": 0.063}, "r2SCAN": {"vacuum_step_hafnia_less_silica_eV": -1.679, "slab_gap_eV": 3.076, "highest_filled_state_shares": {"O": 0.95, "Si": 0.0, "Hf": 0.04, "V": 0.0, "Ge": 0.0}, "lowest_empty_state_shares": {"O": 0.29, "Si": 0.0, "Hf": 0.03, "V": 0.68, "Ge": 0.0}, "threshold_shift_V": -0.401, "largest_force_left_eV_per_angstrom": 0.178, "dopants": {"Ge": {"effective_coordination_number": 4.43, "oxygen_bond_angstrom": 1.797, "share_of_its_oxygens_on_Si": 0.22, "share_of_its_oxygens_on_Hf": 0.78}, "V": {"effective_coordination_number": 3.83, "oxygen_bond_angstrom": 1.701, "share_of_its_oxygens_on_Si": 0.38, "share_of_its_oxygens_on_Hf": 0.5}}, "Si_O_Si_bridges": 43, "oxygens_on_one_Si": 10, "O_O_bonds": 0}, "structure_from_the_learned_potentials": {"cell_angstrom": [10.5, 10.5, 28.0], "elements": "O O O O O Si O Si O O O O Si O Si O Si O Si O O O O Si O Si Si Si O Si O O O Si O Si Si O Si Si O O Si O O Si O Si O O O O O O O Si Si O O O O Si O O O O O O Si O O Si O Hf O O O O Hf Hf O O Hf O O Hf O O Hf O Hf O O O O O Hf O Hf O O O O O O O Hf O O O Hf Hf Hf O O Hf O Hf Hf O O O Hf Hf Hf O O O O O O Hf Hf Hf O O Hf O O O O O O Hf V O O V O O Ge O O O O O Ge", "tags": "0001011101010110011000000001011011100000001011011100110001011111101111011222212112112211212122221211222212212112211212122211112221121112111112121111111111111", "positions_angstrom": [[1.98, 3.914, 7.949], [7.871, 2.614, 8.067], [5.545, 5.747, 6.571], [4.736, 7.665, 9.946], [4.013, 0.08, 5.991], [2.024, 2.221, 11.27], [3.479, 10.003, 14.315], [0.373, 4.76, 11.623], [9.98, 6.447, 5.189], [8.215, 3.342, 16.933], [4.756, 4.007, 8.339], [4.847, 9.294, 12.13], [0.583, 4.335, 8.679], [6.77, 9.202, 10.446], [3.984, 8.222, 11.261], [0.914, 9.46, 8.929], [7.845, 2.907, 6.452], [0.775, 3.183, 11.671], [2.127, 10.305, 9.552], [8.814, 4.104, 5.931], [8.344, 1.584, 5.617], [6.611, 7.559, 8.248], [1.002, 4.284, 5.536], [5.262, 9.753, 6.607], [1.362, 9.98, 6.415], [8.335, 0.04, 6.139], [10.143, 5.045, 6.03], [6.919, 1.987, 11.245], [5.351, 8.254, 5.984], [5.071, 5.548, 12.285], [8.073, 3.02, 14.558], [2.798, 0.661, 8.243], [9.316, 5.036, 12.051], [6.422, 9.594, 12.035], [4.735, 4.686, 10.951], [9.176, 7.733, 5.828], [5.084, 4.227, 6.769], [10.095, 8.07, 7.124], [2.203, 3.553, 6.361], [0.196, 9.522, 7.48], [6.27, 3.27, 6.201], [4.989, 9.603, 8.194], [1.333, 5.127, 14.279], [9.394, 0.018, 7.394], [7.163, 3.308, 12.153], [4.573, 3.484, 9.895], [2.123, 1.965, 6.056], [4.34, 0.273, 15.428], [6.699, 0.69, 12.194], [6.714, 5.839, 12.005], [6.756, 10.362, 6.478], [8.835, 9.25, 5.21], [7.282, 8.272, 16.758], [7.139, 8.876, 13.379], [10.26, 2.956, 8.852], [2.582, 0.539, 6.643], [6.294, 7.138, 6.701], [2.849, 9.205, 10.565], [7.734, 7.048, 6.02], [4.055, 6.872, 12.212], [8.107, 4.34, 9.973], [7.803, 4.697, 11.563], [1.633, 6.315, 15.312], [1.261, 5.574, 12.707], [1.473, 0.936, 10.482], [10.331, 5.324, 7.632], [5.668, 2.301, 10.243], [0.709, 5.162, 10.077], [8.705, 2.924, 9.368], [2.389, 3.955, 14.531], [3.7, 4.014, 5.953], [5.829, 8.583, 9.213], [5.432, 7.345, 15.219], [1.786, 7.506, 21.283], [5.283, 0.823, 22.811], [0.035, 1.136, 20.984], [5.282, 3.63, 22.748], [10.38, 4.375, 14.518], [8.786, 2.256, 21.278], [4.138, 3.794, 15.34], [2.665, 1.688, 12.661], [1.783, 0.823, 22.806], [3.402, 3.724, 18.615], [7.641, 0.757, 17.124], [5.287, 8.883, 22.757], [5.286, 7.507, 21.287], [10.477, 2.332, 17.368], [1.886, 10.264, 18.769], [3.536, 10.171, 22.382], [1.733, 7.741, 19.158], [0.037, 10.173, 22.38], [8.188, 5.719, 15.53], [3.535, 1.137, 20.99], [8.786, 6.07, 22.808], [5.281, 6.069, 22.81], [7.039, 8.915, 20.805], [1.729, 1.183, 17.273], [0.035, 6.389, 20.988], [6.857, 2.043, 15.772], [5.366, 7.791, 18.962], [1.784, 6.069, 22.804], [3.535, 6.39, 20.988], [1.782, 3.63, 22.743], [7.035, 6.391, 20.995], [3.908, 5.22, 17.038], [3.529, 3.659, 20.793], [0.033, 4.919, 22.373], [5.38, 10.323, 18.834], [0.035, 8.91, 20.802], [4.889, 4.78, 13.717], [10.478, 3.898, 18.668], [3.531, 4.92, 22.374], [5.284, 2.255, 21.281], [8.742, 2.439, 19.168], [5.914, 10.248, 15.445], [7.036, 10.173, 22.386], [5.261, 2.998, 19.147], [1.784, 2.255, 21.275], [7.06, 9.358, 18.694], [1.788, 8.881, 22.752], [8.784, 3.631, 22.747], [0.03, 3.661, 20.79], [1.723, 6.58, 17.284], [5.182, 6.795, 17.13], [0.098, 9.038, 18.722], [1.516, 1.1, 15.258], [7.033, 3.664, 20.795], [7.035, 1.14, 20.997], [8.787, 8.882, 22.76], [1.744, 5.025, 18.61], [3.055, 2.754, 16.929], [7.033, 4.92, 22.379], [7.059, 3.831, 18.586], [3.664, 9.283, 18.671], [8.681, 7.8, 19.105], [8.79, 0.824, 22.808], [8.716, 6.446, 17.55], [10.412, 10.445, 17.24], [1.822, 2.485, 19.137], [6.712, 5.695, 17.883], [3.394, 7.838, 17.223], [3.544, 8.913, 20.801], [10.468, 7.619, 17.261], [8.786, 7.509, 21.288], [8.961, 4.244, 15.481], [3.598, 0.1, 16.861], [8.81, 5.037, 19.047], [2.035, 0.433, 13.771], [8.844, 10.303, 19.146], [10.203, 5.081, 16.983], [9.185, 1.12, 17.925], [0.924, 10.007, 13.136], [4.792, 1.82, 15.001], [8.314, 1.757, 10.422], [3.104, 2.904, 10.274], [5.821, 3.434, 16.644], [6.562, 8.626, 15.052]]}, "structure_after_r2SCAN": {"cell_angstrom": [10.5, 10.5, 28.0], "elements": "O O O O O Si O Si O O O O Si O Si O Si O Si O O O O Si O Si Si Si O Si O O O Si O Si Si O Si Si O O Si O O Si O Si O O O O O O O Si Si O O O O Si O O O O O O Si O O Si O Hf O O O O Hf Hf O O Hf O O Hf O O Hf O Hf O O O O O Hf O Hf O O O O O O O Hf O O O Hf Hf Hf O O Hf O Hf Hf O O O Hf Hf Hf O O O O O O Hf Hf Hf O O Hf O O O O O O Hf V O O V O O Ge O O O O O Ge", "tags": "0001011101010110011000000001011011100000001011011100110001011111101111011222212112112211212122221211222212212112211212122211112221121112111112121111111111111", "positions_angstrom": [[1.98, 3.914, 7.949], [7.871, 2.614, 8.067], [5.545, 5.747, 6.571], [4.778, 7.754, 9.958], [4.013, 0.08, 5.991], [1.989, 2.32, 11.195], [3.675, 10.316, 14.225], [0.367, 4.862, 11.593], [9.98, 6.447, 5.189], [8.5, 4.017, 16.61], [4.756, 4.007, 8.339], [4.954, 9.376, 12.094], [0.583, 4.335, 8.679], [6.829, 9.333, 10.36], [4.021, 8.35, 11.249], [0.914, 9.46, 8.929], [7.845, 2.907, 6.452], [0.771, 3.282, 11.693], [2.099, 10.358, 9.55], [8.814, 4.104, 5.931], [8.344, 1.584, 5.617], [6.611, 7.559, 8.248], [1.002, 4.284, 5.536], [5.262, 9.753, 6.607], [1.362, 9.98, 6.415], [8.335, 0.04, 6.139], [10.143, 5.045, 6.03], [6.863, 2.12, 11.18], [5.351, 8.254, 5.984], [5.15, 5.741, 12.138], [8.084, 3.645, 14.211], [2.798, 0.661, 8.243], [9.306, 5.112, 12.03], [6.506, 9.752, 11.935], [4.711, 4.779, 10.909], [9.176, 7.733, 5.828], [5.084, 4.227, 6.769], [10.095, 8.07, 7.124], [2.203, 3.553, 6.361], [0.196, 9.522, 7.48], [6.27, 3.27, 6.201], [4.989, 9.603, 8.194], [1.516, 5.447, 14.14], [9.394, 0.018, 7.394], [7.067, 3.498, 11.995], [4.528, 3.556, 9.881], [2.123, 1.965, 6.056], [4.548, 0.693, 15.243], [6.663, 0.854, 12.156], [6.758, 6.045, 11.739], [6.756, 10.362, 6.478], [8.835, 9.25, 5.21], [7.544, 8.803, 16.557], [7.351, 9.119, 13.227], [10.26, 2.956, 8.852], [2.582, 0.539, 6.643], [6.294, 7.138, 6.701], [2.876, 9.329, 10.589], [7.734, 7.048, 6.02], [4.052, 6.991, 12.17], [8.183, 4.439, 9.873], [7.816, 4.84, 11.429], [1.887, 6.676, 15.099], [1.246, 5.801, 12.569], [1.42, 1.024, 10.43], [10.331, 5.324, 7.632], [5.584, 2.343, 10.21], [0.697, 5.2, 10.04], [8.712, 2.975, 9.342], [2.621, 4.305, 14.265], [3.7, 4.014, 5.953], [5.873, 8.63, 9.192], [5.604, 7.809, 15.071], [1.949, 8.123, 21.044], [5.446, 1.44, 22.572], [0.198, 1.753, 20.746], [5.445, 4.247, 22.51], [10.623, 4.653, 14.574], [8.949, 2.873, 21.039], [4.312, 4.219, 15.201], [2.758, 1.806, 12.516], [1.946, 1.44, 22.567], [3.578, 4.273, 18.411], [7.891, 1.379, 16.79], [5.45, 9.5, 22.518], [5.45, 8.124, 21.049], [10.68, 2.929, 17.166], [2.061, 10.82, 18.548], [3.699, 10.788, 22.144], [1.855, 8.313, 18.923], [0.2, 10.79, 22.142], [8.452, 6.363, 15.26], [3.698, 1.754, 20.752], [8.949, 6.687, 22.569], [5.444, 6.686, 22.572], [7.202, 9.532, 20.567], [1.904, 1.724, 17.072], [0.198, 7.006, 20.75], [7.003, 2.49, 15.414], [5.539, 8.338, 18.753], [1.947, 6.686, 22.565], [3.698, 7.007, 20.749], [1.945, 4.247, 22.505], [7.198, 7.008, 20.757], [4.178, 5.65, 16.832], [3.692, 4.276, 20.555], [0.196, 5.536, 22.134], [5.569, 10.862, 18.57], [0.198, 9.527, 20.564], [5.16, 5.086, 13.619], [10.69, 4.514, 18.444], [3.694, 5.537, 22.136], [5.447, 2.872, 21.043], [8.879, 3.027, 18.899], [6.126, 10.679, 15.228], [7.2, 10.79, 22.148], [5.444, 3.572, 18.933], [1.947, 2.872, 21.036], [7.24, 9.903, 18.48], [1.952, 9.498, 22.513], [8.947, 4.248, 22.508], [0.193, 4.278, 20.551], [1.784, 7.131, 17.054], [5.308, 7.287, 16.95], [0.256, 9.63, 18.48], [1.68, 1.481, 15.082], [7.196, 4.281, 20.557], [7.198, 1.758, 20.758], [8.95, 9.499, 22.521], [2.002, 5.608, 18.427], [3.236, 3.249, 16.741], [7.196, 5.537, 22.141], [7.244, 4.364, 18.325], [3.834, 9.815, 18.424], [8.87, 8.372, 18.88], [8.953, 1.441, 22.569], [8.905, 7.025, 17.315], [10.584, 11.039, 17.022], [1.988, 3.058, 18.927], [6.899, 6.21, 17.599], [3.549, 8.339, 17.021], [3.707, 9.53, 20.562], [10.621, 8.302, 16.962], [8.95, 8.126, 21.05], [9.008, 4.784, 15.138], [3.802, 0.614, 16.677], [8.962, 5.586, 18.799], [2.166, 0.622, 13.693], [8.987, 10.906, 18.901], [10.533, 5.836, 16.916], [9.378, 1.718, 17.684], [1.052, 10.125, 13.168], [4.958, 2.233, 14.774], [8.289, 1.863, 10.431], [3.033, 3.033, 10.201], [6.071, 3.804, 16.444], [6.794, 9.034, 14.901]]}, "run_times": ["melt and quench of 2 cells with the learned potential PET-MAD, 64 runs (157 atoms): 1,964 to 4,456 s each on 4 vCPUs (AMD EPYC, Intel Xeon).", "r²SCAN relaxation, 128 runs (157 atoms): 90 to 927 s each on 16 vCPUs (AMD EPYC, Intel Xeon).", "HSE06 single point, 4 runs (157 atoms): 409 to 701 s each on 16 vCPUs (AMD EPYC)."]}